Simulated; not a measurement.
{"formula": "La2PdO5", "space_group": "I4/m", "property": "relaxed structure and formation energy", "method": {"name": "r²SCAN", "program": "dft", "known_error": "On oxides and halides in our tests, it missed measured formation enthalpies by 0.07 eV per atom and volumes by 1% on average. Its competing phases and elements may have used any of our builds. Put on one zero, their energies agreed within 0.13 meV per atom in nine of ten, but about one magnetic run in fifty ended in another state."}, "notes": ["A learned potential took the relaxation's first steps, and DFT finished it. No distortion of lower symmetry was looked for, except any that an order of spins or orbitals brings, so the crystal may be unstable against one.", "The hull is built from a list of measured and predicted phases of these elements, in the same method. Most of those were relaxed by a learned potential and then loosely by DFT, which in a few left the potential's cell as it was.", "In our tests the cohesive energies of 22 transition metals missed by 0.4 eV per atom on average, and a compound carries its elements' errors in proportion.", "The states at the Fermi level are averaged over about 0.1 eV.", "A label such as O1 counts that element's sites, in the structure's order.", "The formation energy is relative to double hcp La, fcc Pd (ferromagnetic in r²SCAN, unlike the real metal; the moments lower that metal by about 10 meV per Pd atom) and O₂ molecules.", "Our list of phases has no other structure of this formula, so none was compared.", "Without a U, r²SCAN can turn an insulating oxide or halide with moments into a metal.", "r²SCAN can give a metal moments that are too large, or that the real one lacks, and can choose the wrong order."], "caution": "Some of these results are doubtful; see the notes after them.", "structure": {"cell": {"a": 9.039, "c": 5.902}, "sites": [["La", "8h", 0.1088, 0.3198, 0], ["Pd", "4e", 0, 0, 0.2531], ["O", "4d", 0, 0.5, 0.25], ["O", "16i", 0.0946, 0.808, 0.2372]], "relaxed_in": "r²SCAN", "before_relaxation": {"source": "a calculated one from the Open Quantum Materials Database", "space_group": "I4/m", "cell": {"a": 9.044, "c": 5.744}, "sites": [["La", "8h", 0.1056, 0.317, 0], ["Pd", "4e", 0, 0, 0.26], ["O", "4d", 0, 0.5, 0.25], ["O", "16i", 0.0972, 0.806, 0.2425]]}}, "values": {"formation_energy_eV_per_atom": -2.46, "energy_above_hull_meV_per_atom": 87, "cohesive_energy_eV_per_atom": 5.73, "band_gap_eV": 0.0, "states_at_fermi_level_per_eV_per_atom": 0.34, "unenhanced_sommerfeld_coefficient_mJ_per_K2_per_mol_of_atoms": 0.8, "density_g_per_cm3": 6.39, "volume_Å3_per_atom": 15.07, "magnetic_order": "ferromagnetic", "kind_of_order_is_decided_in_this_method": true, "net_moment_μB_per_formula_unit": 2.0, "dimensions_of_bonding": 3, "is_polar": false, "nearest_neighbours_Å": {"Pd–O": 1.94, "La–O": 2.41}, "neighbours": {"La": "8 O (2 at 2.41, 2 at 2.50 and 4 at 2.58 Å) [LaO₈ cube]", "Pd": "4 O at 1.94 Å and 2 Pd at 2.91 and 2.99 Å [PdO₄ square]", "O1": "4 La at 2.41 Å", "O2": "1 Pd at 1.94 Å and 3 La (1 at 2.50 and 2 at 2.58 Å)"}, "shortest_distances_of_other_pairs_Å": {"La–Pd": 3.4, "La–La": 3.81}, "lowest_mixture_of_other_formulas": [{"formula": "La2O2(O2)", "space_group": "C2/m", "share_of_atoms": 0.375, "formation_energy_eV_per_atom": -3.141, "structure_is_by_analogy": true}, {"formula": "La2Pd2O7", "space_group": "Fd-3m", "share_of_atoms": 0.344, "formation_energy_eV_per_atom": -2.019, "structure_is_from": "Alexandria"}, {"formula": "La2Pd2O5", "space_group": "P4_2/m", "share_of_atoms": 0.281, "formation_energy_eV_per_atom": -2.401, "structure_is_from": "the Materials Project"}], "energy_above_that_mixture_meV_per_atom": 87}, "notes_on_the_results": {"notes": ["Through its 8 O, La shares edges with 9 La and 2 Pd, and corners with 2 Pd. Through its 4 O, Pd shares edges with 4 La, and corners with 4 La.", "The Pd ions lie on a symmetry axis and, by a rough count from the net moment, may have their d level partly filled. Uniform strains that split it led to no clearly lower state, but no run started from a Jahn–Teller distortion that alternates from ion to ion. So r²SCAN could have missed a gap that needs such a distortion, or an order of the orbitals or charges."]}, "run_times": {"relaxation_and_ground_state": ["The learned potential PET-MAD, first guess at the structure, which DFT may not use (16 atoms): 16 s on 4 vCPUs (AMD EPYC).", "r²SCAN single point, 9 runs (16 atoms): from 10 s (45 k-points, spin-polarised) to 29 s (45 k-points, spin-polarised, light settings) on 4 vCPUs (AMD EPYC), summing to 2.6 min.", "r²SCAN single point, 11 runs (spin-polarised): from 9 s (32 atoms, 48 k-points, light settings) to 47 s (32 atoms, 180 k-points) on 16 vCPUs (AMD EPYC), summing to 3.5 min.", "r²SCAN relaxation, 2 runs (16 atoms, spin-polarised): 18 s (180 k-points, 6 steps) and 33 s (160 k-points, 7 steps) on 16 vCPUs (AMD EPYC).", "r²SCAN single point with band energies, 2 runs (16 atoms, 360 k-points, spin-polarised): 16 s (bands at 22 k-points) and 33 s (bands at 125 k-points) on 16 vCPUs (AMD EPYC).", "Together these used 95 vCPU-minutes."]}}